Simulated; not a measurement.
{"formula": "Cu2MgSiSe3S", "space_group": "Cm", "property": "effective masses", "method": {"name": "r²SCAN without spin–orbit coupling or phonons, as the bare bands' conductivity masses, averaged over each edge's carriers at 300 K", "program": "The DFT code and BoltzTraP2 26.3.1", "known_error": "In our tests against HSE06 with spin–orbit coupling, r²SCAN's mean masses were 8% off for the electrons of 12 semiconductors and 13% off for the holes of nine, which were mostly too light."}, "notes": ["A carrier's mass is the harmonic mean over directions.", "The distance to the next band is the least at one k-point, among the states within 0.1 eV of the edge.", "The remaining notes are on the crystal's structure and ground state.", "r²SCAN puts Cu's and Ag's filled d levels too high, so such a compound's gap is typically 0.6 to 1.1 eV too narrow, and can close."], "values": {"electron_mass_mₑ": 0.21, "electron_masses_by_direction_mₑ": {"along b": 0.2, "at 26° from c": 0.21, "at 26° from the normal to the bc plane": 0.21}, "electron_density_of_states_mass_mₑ": 0.2, "effective_density_of_conduction_states_at_300_K_per_cm3": 2.2e+18, "conduction_bottom_at": "Γ", "distance_to_the_next_conduction_band_eV": 0.54, "hole_mass_mₑ": 1.0, "hole_masses_by_direction_mₑ": {"along a": 0.91, "along b": 1.0, "normal to the ab plane": 1.1}, "hole_density_of_states_mass_mₑ": 1.8, "effective_density_of_valence_states_at_300_K_per_cm3": 6.2e+19, "valence_top_at": "Γ", "distance_to_the_next_valence_band_eV": 0.0}, "structure": {"cell": {"a": 7.923, "b": 7.936, "c": 6.629, "beta": 126.17}, "sites": [["Cu", "4b", 0, 0.2356, 0], ["Mg", "2a", 0.4808, 0, 0.4737], ["Si", "2a", 0.9983, 0, 0.4827], ["Se", "2a", 0.6391, 0, 0.2251], ["Se", "4b", 0.1232, 0.2298, 0.7422], ["S", "2a", 0.0951, 0, 0.2384]], "relaxed_in": "r²SCAN", "starting_structure": "a calculated one from the Open Quantum Materials Database"}, "ground_state": {"method": "r²SCAN", "program": "dft", "energy_above_hull_meV_per_atom": 20, "magnetic_order": "none"}, "notes_on_the_results": {"notes": ["Two bands meet at the valence top."]}, "run_times": {"this_property": ["r²SCAN single point with band energies (8 atoms, 60 k-points, bands at 95 k-points): 20 s on 4 vCPUs (AMD EPYC).", "r²SCAN single point with band energies, 4 runs (8 atoms, 60 k-points): from 14 s (bands at 293 k-points) to 23 s (bands at 320 k-points) on 16 vCPUs (AMD EPYC), summing to 68 s.", "BoltzTraP2, band interpolation and Boltzmann transport (8 atoms, 4 bands, 616 irreducible k-points): 4 s on 4 vCPUs (AMD EPYC).", "Together these used 20 vCPU-minutes."]}}